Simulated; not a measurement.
{"formula": "Ba3IrCl2", "space_group": "C2/m", "property": "plasma frequency and Fermi velocity", "method": {"name": "r²SCAN+rVV10", "program": "The DFT code and BoltzTraP2 26.3.1", "known_error": "In our tests on 28 metals, its plasma frequencies missed the measured ones by 13% in the median and were mostly too high, most of all in the magnets Fe and FeSn, at 1.7 and 2.6 times the measured."}, "notes": ["BoltzTraP2 interpolated the bands from 3312 irreducible k-points. The sums over the Fermi surface are at 300 K, without spin–orbit coupling. The plasma frequency is Drude's, unscreened. All electrons are taken to have one mean free path λ, which isn't calculated. Correlations that make electrons heavier are left out."], "values": {"plasma_frequency_eV": 1.18, "rms_fermi_velocity_1e5_m_per_s": 1.68, "resistivity_times_mean_free_path_1e-16_ohm_m2": 62.9, "lowest_plasma_frequency_eV": 1.07, "highest_plasma_frequency_eV": 1.24, "resistivity_times_mean_free_path_along_best_axis_1e-16_ohm_m2": 56.5, "resistivity_times_mean_free_path_along_worst_axis_1e-16_ohm_m2": 76.3}, "structure": {"cell": {"a": 7.759, "b": 13.4, "c": 8.033, "beta": 108.7}, "sites": [["Ba", "4i", 0.2824, 0, 0.7772], ["Ba", "8j", 0.2467, 0.3212, 0.7736], ["Ir", "4g", 0, 0.3321, 0], ["Cl", "2a", 0, 0, 0], ["Cl", "2d", 0, 0.5, 0.5], ["Cl", "4h", 0, 0.1575, 0.5]], "relaxed_in": "r²SCAN+rVV10", "starting_structure": "a calculated one from the Alexandria database"}, "ground_state": {"method": "r²SCAN+rVV10", "program": "dft", "energy_above_hull_meV_per_atom": 26, "magnetic_order": "none"}, "notes_on_the_results": {"notes": ["The plasma frequency is 1.24 eV along b, 1.23 at 12° from [10−1] and 1.07 at 10° from [101], with a root mean square of 1.18. On their own k-mesh, these sums have 0.62 states per eV and atom at the Fermi level.", "The resistivity times λ is 56.5 × 10⁻¹⁶ Ω m² along b, 59.1 at 10° from [10−1] and 76.3 at 7° from [101], with a harmonic mean of 62.9."]}, "run_times": {"this_property": ["r²SCAN+rVV10 single point with band energies, 10 runs (12 atoms, 5×5×5 k-mesh): from 12 s (bands at 63 k-points) to 2.6 min (bands at 1,656 k-points) on 16 vCPUs, summing to 7.8 min.", "BoltzTraP2, band interpolation and Boltzmann transport, 4 runs (12 atoms, 3 bands): from 2 s (63 irreducible k-points) to 6 s (1,106 irreducible k-points) on 4 vCPUs (AMD EPYC), summing to 13 s.", "BoltzTraP2, band interpolation and Boltzmann transport (12 atoms, 3 bands, 3,312 irreducible k-points): 29 s on 32 vCPUs (AMD EPYC).", "Together these used 2.3 vCPU-hours."]}}